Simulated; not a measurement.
{"formula": "SrGaSi", "space_group": "P6_3/mmc", "property": "Bader charges", "method": {"name": "r²SCAN, with Bader's analysis of the density", "program": "our DFT code", "known_error": "In our tests on over 100 crystals, our DFT code's and VASP's mean charges of an element differed by 0.01 e in the median, and by about 0.3 e at most, in perchlorates, where our DFT code's match a calculation with all the electrons."}, "notes": ["A Bader charge is not an oxidation state: in a salt it's usually smaller, and in an alloy it also counts how the atoms share the space.", "Our own script averages the atoms' charges, and gives any maximum of the density on a bond between two like atoms of a non-metal or metalloid to those atoms.", "Electrons between the atoms, as in an electride, count as an atom's unless the density has a maximum there."], "structure": {"cell": {"a": 4.176, "c": 18.978}, "sites": [["Sr", "2a", 0, 0, 0], ["Sr", "2b", 0, 0, 0.25], ["Ga", "4f", "1/3", "2/3", 0.1288], ["Si", "4f", "1/3", "2/3", 0.6219]], "relaxed_in": "r²SCAN", "starting_structure": "a calculated one from the Alexandria database"}, "values": {"mean_charges_e": {"Sr": 1.34, "Ga": -0.47, "Si": -0.87}, "mean_basin_volumes_Å3": {"Sr": 20.0, "Ga": 23.9, "Si": 27.7}}, "ground_state": {"method": "r²SCAN", "program": "our DFT code", "energy_above_hull_meV_per_atom": 0, "magnetic_order": "none"}, "run_times": {"this_property": ["Our DFT code, r²SCAN single point with Bader charges (12 atoms, 432 k-points): 33 s on 4 vCPUs (Intel Xeon)."]}}